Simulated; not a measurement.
{"material": "amorphous Ta₄₂Ti₂₇Zr₂₁Hf₁₀ oxide", "nominal_atomic_percent": {"Hf": 3.12, "O": 68.85, "Ta": 13.08, "Ti": 8.41, "Zr": 6.54}, "how_its_cells_were_made": "The learned potential PET-MAD-S 1.6 cooled 6 melts of about 100 atoms (starting temperature 4000 to 4400 K) at 88 to 98 K/ps, with its pressure corrected to DFT's, to 45% of their starting temperature, and then to 300 K in a few ps. VASP, in r²SCAN+rVV10 without spin, then relaxed each glass's atoms and volume at 0 K. Springs kept the hot anions from pairing. So fast a quench leaves more disorder than a real glass has, and the composition may really crystallise or unmix.", "cell": "Number 1 of 6. One cell's values scatter about the glass's.", "atoms_in_the_cell": {"Hf": 3, "O": 71, "Ta": 14, "Ti": 8, "Zr": 7}, "structure": {"method": "A learned potential's quench, last relaxed in r²SCAN+rVV10 by our DFT code.", "cubic_cell_side_angstrom": 10.908, "positions_angstrom": {"Hf": [[2.4, 9.14, 2.13], [4.62, 6.9, 3.72], [7.17, 6.38, 6.78]], "O": [[10.41, 9.59, 8.78], [0.24, 4.31, 3.68], [0.03, 0.71, 3.16], [0.3, 6.3, 10.27], [7.32, 0.08, 5.08], [10.16, 4.69, 1.05], [0.2, 2.11, 10.31], [1.14, 2.83, 1.53], [9.83, 8.04, 3.2], [5.28, 5.59, 2.34], [1.65, 8.65, 7.34], [9.83, 4.13, 9.57], [8.85, 4.99, 3.07], [3.96, 2.78, 2.43], [7.78, 4.82, 0.19], [6.91, 1.86, 6.69], [0.8, 7.84, 1.54], [2.0, 2.44, 4.36], [3.04, 6.58, 9.42], [1.28, 10.38, 1.03], [2.71, 10.45, 8.87], [8.93, 2.5, 4.79], [3.46, 7.53, 1.19], [9.1, 7.49, 6.86], [10.69, 3.81, 6.53], [5.84, 3.28, 4.65], [4.66, 4.36, 10.05], [2.32, 4.74, 0.14], [4.19, 9.97, 1.57], [1.42, 5.74, 2.16], [4.95, 8.82, 4.73], [7.42, 10.38, 8.06], [5.02, 10.72, 6.54], [8.24, 5.1, 5.75], [7.68, 10.32, 2.63], [9.4, 9.97, 6.52], [6.77, 8.14, 7.75], [3.26, 2.63, 8.72], [9.38, 7.0, 1.03], [2.15, 10.89, 6.16], [6.07, 1.04, 1.1], [3.12, 5.02, 7.22], [9.02, 1.97, 1.5], [3.44, 1.27, 0.35], [6.79, 3.29, 2.09], [10.41, 6.34, 4.76], [5.45, 0.6, 9.04], [4.12, 8.44, 7.2], [9.62, 10.3, 0.7], [7.78, 8.38, 4.83], [6.82, 3.07, 9.29], [2.54, 10.45, 3.71], [6.02, 6.64, 10.44], [0.48, 9.21, 5.23], [8.19, 0.97, 10.11], [1.23, 4.07, 8.97], [7.98, 5.74, 8.68], [4.13, 2.42, 6.24], [4.68, 8.97, 9.59], [0.75, 1.0, 8.1], [9.02, 7.82, 9.65], [6.01, 8.12, 2.58], [5.82, 5.08, 7.65], [6.93, 9.49, 0.13], [2.79, 7.85, 3.91], [5.22, 0.52, 3.75], [10.7, 0.9, 5.81], [5.62, 6.23, 5.35], [3.62, 4.95, 4.19], [1.63, 8.43, 10.23], [9.0, 1.69, 7.75]], "Ta": [[9.8, 8.17, 5.06], [9.74, 4.28, 5.02], [6.58, 9.5, 3.92], [8.68, 1.05, 5.96], [0.44, 10.31, 7.21], [1.27, 0.79, 4.52], [7.75, 0.08, 0.83], [5.46, 1.4, 5.49], [6.39, 4.92, 9.6], [10.42, 6.21, 2.6], [3.66, 1.02, 9.47], [3.04, 4.59, 9.05], [2.93, 8.44, 8.81], [9.28, 5.88, 10.25]], "Ti": [[0.58, 3.87, 10.86], [5.35, 3.9, 2.94], [8.46, 3.73, 1.67], [7.23, 1.45, 8.7], [5.64, 9.63, 7.97], [8.65, 8.88, 8.07], [1.95, 6.62, 0.38], [4.53, 0.88, 1.9]], "Zr": [[10.56, 8.67, 10.87], [10.7, 2.75, 8.27], [3.01, 9.14, 5.54], [0.04, 1.04, 1.16], [4.55, 4.44, 5.99], [5.43, 8.17, 0.56], [2.13, 3.91, 2.94]]}}, "density": {"method": "The volume that VASP's r²SCAN+rVV10 gave after the learned potential's quench.", "known_error": "It was 4% from the measured density (root mean square) in 45 oxide glasses and dense films.", "g_per_cm3": 6.69}, "thermal_conductivity": {"method": "Calculated by the harmonic theory of Allen and Feldman, in r²SCAN+rVV10 without spin, by our plane-wave PAW DFT code. That relaxed the cell's atoms again at its volume, to 0.003 eV/Å, and found its force constants by perturbation theory, at 500 eV and Γ. They were interpolated to 4×4×4 wavevectors, with the long-ranged forces of the Born charges. A mode's diffusivity sums its couplings to the others by the heat flux, and we gave that sum's delta function a Gaussian's standard deviation of 1.1 meV, which is four spacings of the lower half of the modes. The modes have Bose–Einstein statistics, and the structure is frozen at every temperature. Anharmonicity, the long free paths of sound waves, any electrons' heat and a film's interfaces are left out.", "known_error": "It usually reads low, and it failed its check on films. For about 55 bulk oxide glasses at room temperature, it gave a median 0.8 of the measured value, and 0.65 to 1.1 for eight in ten. About a quarter of those were measured as diffusivities, which we multiplied by our own heat capacities. For 19 oxide and nitride films the median was 0.8 too, but that range was 0.5 to 1.6, and it predicted the changes between one laboratory's films no better than assuming none. In–Zn and In–Ga–Zn oxides read 0.45 to 0.75, and no oxide of Hf or Zr could be checked. Other temperatures are nearly unchecked, and the cold values can be much lower still, as Si₃N₄'s was at 100 K.", "at_300_k_w_per_m_k": 0.833, "along_x_y_and_z_at_300_k_w_per_m_k": [0.82, 0.873, 0.806], "by_temperature_w_per_m_k": {"100 K": 0.392, "150 K": 0.556, "200 K": 0.679, "250 K": 0.768, "300 K": 0.833, "400 K": 0.916, "500 K": 0.964, "600 K": 0.993}}, "dielectric_response": {"method": "Perturbation theory in r²SCAN+rVV10 by our DFT code, on a shifted 2×2×2 mesh, with the ions' part from the harmonic modes at Γ. One soft mode can dominate that part in a cell.", "known_error": "These weren't themselves checked against measurements. In 356 oxide cells both constants were a median 2% above those of a method in VASP, whose static constant erred by about 25% against measured oxides. That one was 1.6 to 1.8 times too high for five of nine films with much La or Zr, and only 0.4 to 0.6 of the four highest measured constants, those of Nb₂O₅, SrTa₂O₆, LaLuO₃ and a bismuth borate.", "electronic_dielectric_constant": 4.77, "static_dielectric_constant": 23.9, "mean_born_charges_e": {"Hf": 5.25, "O": -2.57, "Ta": 6.23, "Ti": 4.93, "Zr": 5.68}}, "run_times": ["r²SCAN+rVV10 relaxation, perturbation theory with a field and Allen–Feldman sums in our DFT code (103 atoms): 818 s on 16 vCPUs (AMD EPYC)."]}